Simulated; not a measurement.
{"formula": "CsNa(ClO3)2", "space_group": "C2/c", "property": "refractive index and optical absorption", "method": {"name": "r²SCAN by independent particles, moved to HSE06's gap, without excitons, local fields, phonons or spin–orbit coupling", "program": "dft", "known_error": "In our tests on 54 crystals with direct gaps over 1.2 eV, it missed the refractive index measured below the gap by 3% on average, while Abbe numbers were about a quarter too high, and absorption near the edge was often only half the measured."}, "notes": ["Local fields, which are strong in a molecule or a molecular ion, would lower the index most along its bonds, and can halve the birefringence.", "The onsets share the error of HSE06's gap. In our tests on 19 crystals other than halides to which it gave over 6 eV, HSE06 missed the measured gap, mostly an edge of absorption, by 0.65 eV on average, and was usually too narrow.", "The remaining notes are on the crystal's structure and ground state.", "The gap in r²SCAN is typically 20 to 30% too narrow, by our tests."], "structure": {"cell": {"a": 8.851, "b": 12.798, "c": 7.123, "beta": 109.47}, "sites": [["Cs", "4e", 0, 0.1613, 0.25], ["Na", "4e", 0, 0.526, 0.25], ["Cl", "8f", 0.2342, 0.1115, 0.8243], ["O", "8f", 0.0891, 0.3881, 0.0601], ["O", "8f", 0.1959, 0.2105, 0.7122], ["O", "8f", 0.2122, 0.0249, 0.6759]], "relaxed_in": "r²SCAN", "starting_structure": "a calculated one from the Alexandria database"}, "values": {"refractive_index_at_long_wavelengths": 1.55, "electronic_permittivity": 2.41, "refractive_index_at_589_nm": 1.57, "refractive_index_at_589_nm_by_polarisation": {"at 33° from c": 1.46, "at 53° from a": 1.62, "along b": 1.62}, "birefringence_at_long_wavelengths": 0.153, "birefringence_at_589_nm": 0.161, "abbe_number": 56, "onset_of_direct_absorption_at_1_per_μm_eV": 7.03, "onset_above_band_gap_eV": 0.02, "onset_of_direct_absorption_at_10_per_μm_eV": 7.36, "direct_absorption_at_589_nm_per_μm": 0, "efficiency_of_an_ideal_solar_cell_0.5_μm_thick_by_direct_absorption_percent": 0.0}, "ground_state": {"method": "r²SCAN", "program": "dft", "energy_above_hull_meV_per_atom": 135, "magnetic_order": "none"}, "notes_on_the_results": {"notes": ["Every transition is moved up by 1.20 eV, which makes the least direct gap 7.01 eV, as in HSE06. That is also its band gap.", "The transition across r²SCAN's least direct gap, at Γ, is weak: its Kane energy 2|p|²/m is 0.58 eV, as a mean over polarisations. The first transition at that point whose mean Kane energy is 1 eV or more lies 0.58 eV higher.", "Some polarisation reaches 1 per μm at 7.01 eV, and at 7.34 eV all of them do, a spread of 0.34 eV. The first polarisation lies at 54° from a and the last at 32° from c, 88° apart.", "Up to 14 eV, the mean ε₂, smoothed by 0.1 eV, has peaks of 2.9 at 7.9 eV, 3.2 at 10.3 eV and 1.8 at 13.2 eV."]}, "run_times": {"this_property": ["HSE06 single point with band energies (20 atoms, 18 k-points, bands at 4 k-points): 26 s on 16 vCPUs (Intel Xeon).", "r²SCAN single point with independent-particle optics (20 atoms, 48 k-points, 148 bands, k·p interpolation between the k-points): 91 s on 4 vCPUs (Intel Xeon).", "r²SCAN single point with independent-particle optics (20 atoms, 48 k-points, 1 k-point for the optics, 49 empty bands): 35 s on 4 vCPUs (Intel Xeon).", "Together these used 15 vCPU-minutes."]}}